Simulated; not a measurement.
{"formula": "SrZnF6", "space_group": "P-1", "property": "Bader charges", "method": {"name": "r²SCAN, with Bader's analysis of the density", "program": "our DFT code", "known_error": "In our tests on over 100 crystals, our DFT code's and VASP's mean charges of an element differed by 0.01 e in the median, and by about 0.3 e at most, in perchlorates, where our DFT code's match a calculation with all the electrons."}, "notes": ["Sites are numbered by element in the order of the structure's list, and are given only where an element's atoms differ by 0.05 e or more.", "A Bader charge is not an oxidation state: in a salt it's usually smaller, and in an alloy it also counts how the atoms share the space.", "Our own script averages the atoms' charges, and gives any maximum of the density on a bond between two like atoms of a non-metal or metalloid to those atoms.", "The remaining notes are on the crystal's structure and ground state.", "Where the moments lie on non-metals, the gap in r²SCAN can be far narrower than a hybrid functional's.", "r²SCAN can choose the wrong magnetic order, or give one to a crystal that really has none."], "caution": "The crystal's structure or ground state is in some doubt; see the notes after the results.", "structure": {"cell": {"a": 4.292, "b": 4.851, "c": 5.162, "alpha": 79.33, "beta": 91.16, "gamma": 82.56}, "sites": [["Sr", "1a", 0, 0, 0], ["Zn", "1h", 0.5, 0.5, 0.5], ["F", "2i", 0.1321, 0.7353, 0.6228], ["F", "2i", 0.2133, 0.4367, 0.1971], ["F", "2i", 0.4618, 0.1652, 0.7553]], "relaxed_in": "r²SCAN", "starting_structure": "a calculated one from the Alexandria database"}, "values": {"mean_charges_e": {"Sr": 1.77, "Zn": 1.57, "F": -0.56}, "charges_of_unlike_sites_e": {"F1": -0.46, "F2": -0.45, "F3": -0.76}, "mean_basin_volumes_Å3": {"Sr": 16.4, "Zn": 8.3, "F": 13.3}}, "ground_state": {"method": "r²SCAN", "program": "our DFT code", "energy_above_hull_meV_per_atom": 93, "magnetic_order": "ferromagnetic", "kind_of_order_is_decided_in_this_method": false}, "notes_on_the_results": {"notes": ["The remaining notes are on the crystal's structure and ground state.", "Started from a learned potential's guess instead, DFT relaxes the crystal into another form, with space group R-3 and 12.29 Å³ per atom, which is 6 meV per atom lower, and which the energy above the hull doesn't count.", "The magnetic order is undecided, since the lowest states are too close to rank with confidence.", "The gap depends on the order: in r²SCAN and on the same k-points, another state, with opposed spins and no net moment, has a gap that is 0.27 eV wider."]}, "run_times": {"this_property": ["Our DFT code, r²SCAN single point with Bader charges (8 atoms, 400 k-points, spin-polarised): 29 s on 16 vCPUs (AMD EPYC)."]}}